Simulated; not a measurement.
{"material": "amorphous Al₅₈Hf₄₂ oxide", "nominal_atomic_percent": {"Al": 21.4, "Hf": 15.5, "O": 63.1}, "how_its_cells_were_made": "The learned potential PET-MAD-S 1.6 cooled 6 melts of about 102 atoms (starting temperature 3900 to 4500 K) at 86 to 99 K/ps, with its pressure corrected to DFT's, to 45% of their starting temperature, and then to 300 K in a few ps. VASP, in r²SCAN+rVV10 without spin, then relaxed each glass's atoms and volume at 0 K. Springs kept the hot anions from pairing. So fast a quench leaves more disorder than a real glass has, and the composition may really crystallise or unmix.", "cell": "Number 2 of 6. One cell's values scatter about the glass's.", "atoms_in_the_cell": {"Al": 22, "Hf": 16, "O": 65}, "structure": {"method": "A learned potential's quench, last relaxed in r²SCAN+rVV10 by our DFT code.", "cubic_cell_side_angstrom": 10.571, "positions_angstrom": {"Al": [[9.2, 4.71, 1.69], [5.34, 3.75, 6.31], [8.35, 8.0, 9.5], [3.51, 10.41, 1.42], [3.69, 6.42, 8.64], [9.65, 3.22, 4.17], [4.53, 6.32, 5.69], [5.09, 3.71, 3.19], [5.64, 1.55, 1.22], [9.7, 10.1, 5.69], [0.78, 10.16, 3.11], [3.27, 8.99, 7.24], [6.4, 9.75, 8.2], [9.96, 7.9, 1.69], [2.0, 8.98, 9.92], [1.59, 4.13, 8.29], [10.51, 8.42, 7.79], [3.86, 7.19, 0.83], [6.88, 2.03, 9.52], [10.55, 7.36, 4.59], [9.26, 0.53, 8.63], [7.32, 6.55, 7.06]], "Hf": [[8.54, 3.57, 7.4], [2.12, 2.18, 2.79], [6.44, 5.36, 10.34], [0.22, 2.49, 10.47], [0.89, 1.74, 6.12], [6.65, 8.88, 1.26], [3.65, 1.33, 8.87], [0.83, 6.22, 10.18], [6.76, 8.83, 4.9], [3.2, 8.43, 3.97], [2.12, 4.7, 4.86], [8.94, 0.82, 1.74], [3.46, 3.97, 0.52], [7.48, 6.1, 3.51], [6.94, 1.56, 4.51], [4.03, 1.04, 5.83]], "O": [[7.34, 1.46, 0.53], [4.98, 7.94, 4.95], [0.79, 3.33, 3.93], [6.67, 7.87, 3.02], [1.63, 3.34, 1.14], [3.36, 7.8, 9.79], [2.74, 10.52, 10.34], [3.29, 3.93, 3.12], [0.49, 1.24, 2.07], [7.65, 7.0, 5.29], [7.39, 0.78, 8.35], [8.7, 5.4, 7.08], [5.57, 0.06, 4.91], [6.1, 2.25, 2.78], [2.52, 2.96, 9.33], [9.86, 0.65, 10.35], [3.75, 1.79, 1.5], [5.27, 4.15, 1.31], [3.87, 7.33, 7.17], [4.69, 2.31, 7.36], [8.7, 1.91, 3.49], [7.45, 10.28, 2.53], [10.1, 7.12, 8.93], [2.1, 5.76, 8.53], [10.29, 5.99, 1.22], [8.06, 10.43, 5.29], [0.3, 4.34, 9.51], [3.11, 6.5, 4.42], [5.18, 2.0, 10.01], [5.23, 10.37, 1.18], [8.51, 8.08, 0.68], [7.33, 6.6, 8.97], [7.64, 5.44, 1.38], [9.75, 2.33, 8.57], [3.59, 8.52, 1.93], [2.71, 5.83, 0.81], [8.92, 4.6, 3.44], [7.06, 2.97, 6.12], [9.15, 9.29, 8.54], [3.77, 4.69, 6.06], [10.15, 8.41, 6.03], [5.84, 5.09, 3.99], [1.65, 8.9, 8.16], [2.53, 1.83, 4.84], [4.54, 5.15, 9.52], [9.38, 3.11, 1.05], [6.79, 9.08, 9.75], [9.64, 2.75, 5.86], [4.59, 10.13, 7.91], [0.64, 5.89, 5.15], [2.4, 1.0, 7.33], [0.91, 8.18, 0.45], [10.29, 0.33, 7.13], [0.28, 0.33, 4.65], [2.55, 10.54, 2.91], [9.38, 7.28, 3.29], [1.44, 3.63, 6.66], [5.89, 5.53, 6.73], [7.24, 3.7, 9.12], [6.81, 8.5, 7.02], [1.18, 8.44, 3.78], [9.99, 9.62, 2.19], [5.03, 2.64, 4.86], [3.07, 9.66, 5.63], [5.58, 7.04, 0.69]]}}, "density": {"method": "The volume that VASP's r²SCAN+rVV10 gave after the learned potential's quench.", "known_error": "It was 4% from the measured density (root mean square) in 45 oxide glasses and dense films.", "g_per_cm3": 6.31}, "thermal_conductivity": {"method": "Calculated by the harmonic theory of Allen and Feldman, in r²SCAN+rVV10 without spin, by our plane-wave PAW DFT code. That relaxed the cell's atoms again at its volume, to 0.003 eV/Å, and found its force constants by perturbation theory, at 500 eV and Γ. They were interpolated to 4×4×4 wavevectors, with the long-ranged forces of the Born charges. A mode's diffusivity sums its couplings to the others by the heat flux, and we gave that sum's delta function a Gaussian's standard deviation of 1.3 meV, which is four spacings of the lower half of the modes. The modes have Bose–Einstein statistics, and the structure is frozen at every temperature. Anharmonicity, the long free paths of sound waves, any electrons' heat and a film's interfaces are left out.", "known_error": "It usually reads low, and it failed its check on films. For about 55 bulk oxide glasses at room temperature, it gave a median 0.8 of the measured value, and 0.65 to 1.1 for eight in ten. About a quarter of those were measured as diffusivities, which we multiplied by our own heat capacities. For 19 oxide and nitride films the median was 0.8 too, but that range was 0.5 to 1.6, and it predicted the changes between one laboratory's films no better than assuming none. In–Zn and In–Ga–Zn oxides read 0.45 to 0.75, and no oxide of Hf or Zr could be checked. Other temperatures are nearly unchecked, and the cold values can be much lower still, as Si₃N₄'s was at 100 K.", "at_300_k_w_per_m_k": 0.912, "along_x_y_and_z_at_300_k_w_per_m_k": [0.906, 0.935, 0.894], "by_temperature_w_per_m_k": {"100 K": 0.377, "150 K": 0.564, "200 K": 0.713, "250 K": 0.827, "300 K": 0.912, "400 K": 1.02, "500 K": 1.09, "600 K": 1.13}}, "dielectric_response": {"method": "Perturbation theory in r²SCAN+rVV10 by our DFT code, on a shifted 2×2×2 mesh, with the ions' part from the harmonic modes at Γ. One soft mode can dominate that part in a cell.", "known_error": "These weren't themselves checked against measurements. In 356 oxide cells both constants were a median 2% above those of a method in VASP, whose static constant erred by about 25% against measured oxides. That one was 1.6 to 1.8 times too high for five of nine films with much La or Zr, and only 0.4 to 0.6 of the four highest measured constants, those of Nb₂O₅, SrTa₂O₆, LaLuO₃ and a bismuth borate.", "electronic_dielectric_constant": 3.54, "static_dielectric_constant": 12.7, "mean_born_charges_e": {"Al": 2.92, "Hf": 4.73, "O": -2.15}}, "run_times": ["r²SCAN+rVV10 relaxation, perturbation theory with a field and Allen–Feldman sums in our DFT code (103 atoms): 374 s on 16 vCPUs (AMD EPYC)."]}